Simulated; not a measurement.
{"formula": "C2H10Ga2Ge4N2O12", "space_group": "P-1", "property": "band gap under pressure", "method": {"name": "r²SCAN+rVV10, from cells of slightly less and more volume with the shape and atoms relaxed, at 0 K", "program": "dft", "known_error": "In our tests of r²SCAN on nine mostly stiff crystals without moments, the gap's dE/d ln V was on average 1.0 eV from the measured one and its dE/dP 7 meV per GPa, though a soft crystal's error per GPa can be many times that."}, "notes": ["The remaining notes are on the crystal's structure and ground state.", "The gap in r²SCAN+rVV10 is typically 20 to 30% too narrow, by our tests."], "caution": "Some of these results are doubtful; see the notes after them.", "structure": {"cell": {"a": 7.129, "b": 7.523, "c": 7.448, "alpha": 114.32, "beta": 99.63, "gamma": 108.61}, "sites": [["N", "2i", 0.122, 0.034, 0.261], ["H", "2i", 0.0212, 0.0855, 0.332], ["H", "2i", 0.0686, 0.8733, 0.2157], ["H", "2i", 0.1674, 0.2352, 0.1291], ["H", "2i", 0.2188, 0.0057, 0.0057], ["H", "2i", 0.2758, 0.1198, 0.3693], ["Ga", "2i", 0.418, 0.1861, 0.7612], ["Ge", "2i", 0.2149, 0.5302, 0.8151], ["Ge", "2i", 0.2515, 0.6795, 0.469], ["C", "2i", 0.1127, 0.0632, 0.0759], ["O", "2i", 0.0532, 0.5237, 0.2184], ["O", "2i", 0.2124, 0.9031, 0.6218], ["O", "2i", 0.2574, 0.3288, 0.846], ["O", "2i", 0.2433, 0.5102, 0.577], ["O", "2i", 0.3742, 0.7823, 0.0332], ["O", "2i", 0.4939, 0.76, 0.4368]], "relaxed_in": "r²SCAN+rVV10", "starting_structure": "a calculated one from the Materials Project"}, "values": {"gap_slope_with_pressure_meV_per_GPa": 36.8, "gap_slope_with_log_volume_eV": -1.43, "least_direct_gap_slope_with_log_volume_eV": null, "hydrostatic_bulk_modulus_GPa": 38.7}, "ground_state": {"method": "r²SCAN+rVV10", "program": "dft", "energy_above_hull_meV_per_atom": 56, "band_gap_eV": 4.4, "magnetic_order": "none"}, "notes_on_the_results": {"notes": ["With 2% less and more volume (steps of 0.02 in ln V), and the shape and atoms relaxed, the pressure changes by +0.84 and −0.70 GPa, which is a bulk modulus of 38.7 GPa. Each 1% of volume changes a by 0.16%, b by 0.42% and c by 0.52%, and the angles too.", "The r²SCAN+rVV10 gap changes by +28 meV when squeezed and by −29 meV when stretched, so dE/d ln V is −1.43 eV and dE/dP is 36.8 meV per GPa.", "The least direct gap changes by +19 meV when squeezed and by −29 meV when stretched. Those make no single slope. The squeezed side alone gives a dE/d ln V of −0.93 eV and the stretched side −1.43, and neither counts as a result."]}, "run_times": {"this_property": ["r²SCAN+rVV10 relaxation in a fixed cell, 11 runs (32 atoms, 150 k-points): from 16 s (1 step) to 66 s (7 steps) on 16 vCPUs (AMD EPYC), summing to 8.4 min.", "r²SCAN+rVV10 single point with band energies, 3 runs (32 atoms, 36 k-points): from 8 s (bands at 36 k-points) to 10 s (bands at 37 k-points) on 16 vCPUs (AMD EPYC), summing to 28 s.", "Together these used 2.4 vCPU-hours."]}}